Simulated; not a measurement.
{"formula": "CaPd3Sn2", "space_group": "C2/m", "property": "Mössbauer parameters", "of": {"nucleus": "119Sn"}, "method": {"name": "r²SCAN", "program": "dft", "known_error": "In our tests its isomer shifts missed 27 measured ones by 0.12 mm/s on average, and its splittings were typically a quarter off, and too large for tin(II)."}, "notes": ["The parameters are for atoms at rest. Velocities are for the γ ray of 23.87 keV. The splitting has the sign of eQVzz, for the excited level's tabulated quadrupole moment Q of −132 mb (Stone, IAEA, INDC(NDS)-0833, 2021). A site's number counts its element's sites in the structure's order.", "The isomer shift is against CaSnO₃ or SnO₂, from the density at the nucleus by a straight line that is fitted to the measured shifts of 27 sites. How well it ranks similar crystals hasn't been tested.", "Spin–orbit coupling is left out, which can move the gradients at and beside Sn. In our tests it moved some heavy elements' by next to nothing, and Bi's in Bi₂Se₃ by over half."], "caution": "The crystal's structure or ground state is in some doubt; see the notes after the results.", "structure": {"cell": {"a": 17.726, "b": 4.237, "c": 10.22, "beta": 106.05}, "sites": [["Ca", "2a", 0, 0, 0], ["Ca", "4i", 0.1666, 0, 0.7122], ["Pd", "2d", 0, 0.5, 0.5], ["Pd", "4i", 0.0426, 0, 0.3279], ["Pd", "4i", 0.2144, 0, 0.3971], ["Pd", "4i", 0.3178, 0, 0.0367], ["Pd", "4i", 0.3897, 0, 0.8113], ["Sn", "4i", 0.191, 0, 0.1282], ["Sn", "4i", 0.3615, 0, 0.5426], ["Sn", "4i", 0.457, 0, 0.2202]], "relaxed_in": "r²SCAN", "starting_structure": "a calculated one from the Alexandria database"}, "values": {"sites": {"Sn1": {"isomer_shift_mm_per_s": 1.76, "quadrupole_splitting_mm_per_s": -0.5, "Vzz_1e21_V_per_m2": 5.91, "asymmetry": 0.42, "Vzz_axis": "at 45° to its shortest bond (to Pd)"}, "Sn2": {"isomer_shift_mm_per_s": 1.75, "quadrupole_splitting_mm_per_s": 0.38, "Vzz_1e21_V_per_m2": -4.26, "asymmetry": 0.73, "Vzz_axis": "at 29° to its shortest bond (to Pd)"}, "Sn3": {"isomer_shift_mm_per_s": 1.85, "quadrupole_splitting_mm_per_s": -0.65, "Vzz_1e21_V_per_m2": 7.38, "asymmetry": 0.63, "Vzz_axis": "at 69° to its shortest bond (to Pd)"}}, "mean_isomer_shift_mm_per_s": 1.78}, "ground_state": {"method": "r²SCAN", "program": "dft", "energy_above_hull_meV_per_atom": 36, "magnetic_order": "none"}, "notes_on_the_results": {"notes": ["By Löwdin's projections, Sn1's valence shell holds 1.41 s and 2.87 p electrons, of which the p orbital along the axis of Vzz holds 0.95 electrons, and the two across it 0.96 each on average; Sn2's valence shell holds 1.40 s and 2.83 p electrons, of which the p orbital along the axis of Vzz holds 0.94 electrons, and the two across it 0.95 each on average; Sn3's valence shell holds 1.42 s and 2.91 p electrons, of which the p orbital along the axis of Vzz holds 0.95 electrons, and the two across it 0.98 each on average. These counts move charge from anions to cations, so they compare only between sites with like neighbours, and to about 0.03 electron. In our tests an imbalance of under 0.2 electron followed the gradient poorly. In a few test crystals an s electron was worth about +3.6 mm/s of shift, and a p electron −0.4.", "The remaining notes are on the crystal's structure and ground state.", "The crystal lies 36 meV per atom above another structure of this formula, one built by analogy with a form of CePd₃Sn₂, in space group Pnma."]}, "run_times": {"this_property": ["r²SCAN single point with electric field gradients, 2 runs (18 atoms): 46 s (288 k-points) and 53 s (540 k-points) on 16 vCPUs (Intel Xeon).", "r²SCAN single point (18 atoms, 288 k-points): 57 s on 16 vCPUs (Intel Xeon).", "Together these used 42 vCPU-minutes."]}}